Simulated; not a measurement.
{"formula": "Ag4ZrSe4", "space_group": "I-42m", "property": "band gap", "method": {"name": "HSE06, without phonons or spin–orbit coupling, but for the values that name the coupling", "program": "dft", "known_error": "In our tests on nine compounds of Cu with an early transition metal, HSE06 was usually too wide, by 0.3 eV on average, and in two such oxides of Ag it was within 0.25."}, "notes": ["HSE06's band edges were sought on its k-mesh, at points where the ground state's bands lie at or near their edges, and where its own levels pointed to a narrower gap. So a place that symmetry doesn't fix is usually taken from those bands, and is only rough.", "Coordinates of k are in the reciprocal axes of the conventional cell."], "structure": {"cell": {"a": 6.235, "c": 11.824}, "sites": [["Ag", "4c", 0, 0.5, 0], ["Ag", "4e", 0, 0, 0.2642], ["Zr", "2a", 0, 0, 0], ["Se", "8i", 0.2375, 0.2375, 0.1251]], "relaxed_in": "r²SCAN+rVV10", "starting_structure": "a calculated one from the Alexandria database"}, "values": {"band_gap_eV": 1.94, "gap_type": "indirect", "valence_top_at": "near k = (0.45, 0.45, 0)", "conduction_bottom_at": "Γ", "least_direct_gap_eV": 2.39, "least_direct_gap_at": "Γ", "band_gap_with_spin_orbit_eV": 1.91}, "ground_state": {"method": "r²SCAN+rVV10", "program": "dft", "energy_above_hull_meV_per_atom": 80, "band_gap_eV": 1.32, "magnetic_order": "none"}, "notes_on_the_results": {"notes": ["The gap with spin–orbit coupling is HSE06's, less the 0.03 eV that the coupling takes from the gap in r²SCAN on this structure."]}, "run_times": {"this_property": ["HSE06 single point with band energies (9 atoms, 75 k-points, bands at 6 k-points): 53 s on 16 vCPUs (AMD EPYC).", "r²SCAN single point, 2 runs (9 atoms): 7 s (36 k-points) and 15 s (200 k-points) on 4 vCPUs (AMD EPYC).", "r²SCAN single point with band energies, 3 runs (9 atoms, 36 k-points): from 10 s (bands at 14 k-points) to 18 s (bands at 50 k-points) on 4 vCPUs (AMD EPYC), summing to 40 s.", "r²SCAN+SOC single point with band energies (9 atoms, 36 k-points, with a search for the band edges over many further k-points): 32 s on 16 vCPUs (AMD EPYC).", "Together these used 27 vCPU-minutes.", "Of these, the runs added for a study of the band edges with spin–orbit coupling (methods run: r²SCAN, r²SCAN+SOC) used 13 vCPU-minutes.", "A calculation may also rest on runs that weren't added for it."]}}